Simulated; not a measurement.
{"formula": "Na3CeSb2S6", "space_group": "C2/m", "property": "Mössbauer parameters", "of": {"nucleus": "121Sb"}, "method": {"name": "r²SCAN", "program": "dft", "known_error": "In our tests its isomer shifts missed 16 measured ones by 0.5 mm/s on average, and its quadrupole couplings missed 83 measured ones of various elements, three of them Sb's, by 10% in the median."}, "notes": ["The parameters are for atoms at rest. Velocities are for the γ ray of 37.13 keV. The coupling is eQVzz, for the ground level's tabulated quadrupole moment Q of −543 mb (Stone, IAEA, INDC(NDS)-0833, 2021).", "The hyperfine field rests on the calculated magnetic order, leaves out its orbital and dipolar parts, and isn't given as a value. At Sb in Pd₂MnSb it was 15% too large (Phys. Rev. C 13, OSTI 7362589).", "The isomer shift is against InSb, from the density at the nucleus by a straight line that is fitted to the measured shifts of 16 sites. In our tests that line put InSb itself at +0.47 mm/s, and not at zero. How well it ranks similar crystals hasn't been tested.", "Spin–orbit coupling is left out, which can move the gradients at and beside Ce and Sb. In our tests it moved some heavy elements' by next to nothing, and Bi's in Bi₂Se₃ by over half.", "The gradients are those of the magnetic state, whose order, uneven filling of the orbitals or slight distortion can give a site a gradient or an asymmetry that the structure's symmetry forbids.", "The remaining notes are on the crystal's structure and ground state.", "r²SCAN leaves the 4f electron of trivalent Ce at the Fermi level, which can make an insulator a metal. A partly filled 4f shell has several states in r²SCAN, and a calculation can end in one that is up to 0.1 eV per atom above the lowest.", "r²SCAN can choose the wrong magnetic order, or give one to a crystal that really has none."], "caution": "The crystal's structure or ground state is in some doubt; see the notes after the results.", "structure": {"cell": {"a": 7, "b": 12.13, "c": 7.047, "beta": 109.31}, "sites": [["Na", "2a", 0, 0, 0], ["Na", "4g", 0, 0.3311, 0], ["Ce", "2d", 0, 0.5, 0.5], ["Sb", "4h", 0, 0.1668, 0.5], ["S", "4i", 0.2361, 0, 0.7344], ["S", "8j", 0.2482, 0.3289, 0.7323]], "relaxed_in": "r²SCAN", "starting_structure": "a calculated one from the Alexandria database"}, "values": {"sites": {"Sb": {"isomer_shift_mm_per_s": -9.09, "quadrupole_coupling_mm_per_s": 0.15, "Vzz_1e21_V_per_m2": -0.35, "asymmetry": 0.34, "Vzz_axis": "at 53° to its shortest bond (to S)", "contact_hyperfine_field_T": null}}}, "ground_state": {"method": "r²SCAN", "program": "dft", "energy_above_hull_meV_per_atom": 39, "magnetic_order": "ferromagnetic", "kind_of_order_is_decided_in_this_method": false}, "notes_on_the_results": {"notes": ["At Sb the calculation gives a contact hyperfine field of −2.2 T, counted as positive along the crystal's net spin moment.", "By Löwdin's projections, Sb's valence shell holds 1.95 s and 2.22 p electrons, of which the p orbital along the axis of Vzz holds 0.75 electrons, and the two across it 0.74 each on average. These counts move charge from anions to cations, so they compare only between sites with like neighbours, and to about 0.03 electron. In our tests an imbalance of under 0.2 electron followed the gradient poorly. In a few test crystals an s electron was worth about −19 mm/s of shift, and a p electron +1.", "The remaining notes are on the crystal's structure and ground state.", "The magnetic order is undecided, since the lowest states are too close to rank with confidence.", "The magnetic order is in doubt, since the runs that ranked the orders may have filled the orbitals differently.", "Beside the open 4f shell of trivalent Ce, the gap in r²SCAN usually opens at the 4f levels, and one of this size was typically a third of HSE06's in our tests."]}, "run_times": {"this_property": ["r²SCAN single point with electric field gradients (12 atoms, 135 k-points, spin-polarised): 36 s on 16 vCPUs (AMD EPYC).", "r²SCAN single point (12 atoms, 135 k-points, spin-polarised): 42 s on 16 vCPUs (AMD EPYC).", "Together these used 21 vCPU-minutes."]}}